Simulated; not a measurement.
{"formula": "MgHfRhIr", "space_group": "F-43m", "property": "surface energy and work function", "of": {"face": "(1 1 0)", "termination": "MgHfRhIr, with MgHfRhIr at 2.24 Å beneath it as cut"}, "method": {"name": "r²SCAN on a slab", "program": "dft", "known_error": "In our r²SCAN tests, work functions were 0.2 eV too low on average and up to 0.7 (37 faces of 16 crystals), and five elements' mean surface energies within 21% of measurement; compounds' are untested."}, "notes": ["The surface stress is rough: in our test on one face of a metal, it went from 0.8 to 1.9 N/m with the mesh and the thickness.", "The cut breaks 14.1 Mg–Hf (3.17 Å), 14.1 Rh–Ir (3.17 Å), 7.0 Hf–Ir (2.75 Å), 7.0 Hf–Rh (2.75 Å), 7.0 Mg–Ir (2.75 Å) and 7.0 Mg–Rh (2.75 Å) bonds per nm², for the two new faces together.", "The slab is bare and stoichiometric. A learned potential (PET-OMat) chose its cut and starting positions, from which r²SCAN relaxed it. A reconstruction may have been missed, and no other thickness was tried.", "The values leave out spin–orbit coupling."], "structure": {"cell": {"a": 6.34}, "sites": [["Mg", "4a", 0, 0, 0], ["Hf", "4b", 0.5, 0.5, 0.5], ["Rh", "4c", 0.25, 0.25, 0.25], ["Ir", "4d", 0.75, 0.75, 0.75]], "relaxed_in": "r²SCAN", "starting_structure": "a calculated one from the Open Quantum Materials Database", "slab": {"atoms": 28, "thickness_A": 15.7, "surface_cell": {"a": 4.48, "b": 6.34, "gamma": 90.0}}}, "values": {"surface_energy_J_per_m2": 2.12, "work_function_eV": 4.34, "tensile_surface_stress_averaged_over_directions_N_per_m": 2.8, "outer_atoms_move_out_from_slab_middle_A": {"Mg": 0.32, "Hf": -0.07, "Rh": -0.11, "Ir": -0.11}}, "ground_state": {"method": "r²SCAN", "program": "dft", "energy_above_hull_meV_per_atom": 0, "magnetic_order": "none"}, "run_times": {"this_property": ["The learned potential PET-OMat, first guess at the structure, which DFT may not use (4 atoms): 7 s on 4 vCPUs (Intel Xeon).", "The learned potential PET-OMat, screening and relaxations of candidate slabs, 3 runs (at most 112 atoms): from 20 s (1 face) to 76 s (8 faces) on 16 vCPUs, summing to 2.0 min.", "r²SCAN relaxation in a fixed cell, 6 runs (cell with vacuum): from 16 s (16 atoms, 81 k-points, 4 steps) to 97 s (32 atoms, 45 k-points, 6 steps) on 16 vCPUs (AMD EPYC), summing to 5.8 min.", "r²SCAN single point, 7 runs: from 12 s (16 atoms, 169 k-points, cell with vacuum) to 90 s (32 atoms, 91 k-points, cell with vacuum) on 16 vCPUs (AMD EPYC), summing to 7.1 min.", "r²SCAN single point, 4 runs: from 33 s (4 atoms, 3,042 k-points) to 1.7 min (8 atoms, 1,701 k-points) on 4 vCPUs (AMD EPYC), summing to 4.0 min.", "Together these used 4.2 vCPU-hours.", "These runs were for 6 cuts of its faces together."]}}